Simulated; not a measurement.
{"formula": "Sr2CaO3", "space_group": "Fddd", "property": "relaxed structure and formation energy", "method": {"name": "r²SCAN", "program": "dft", "known_error": "On oxides and halides in our tests, it missed measured formation enthalpies by 0.07 eV per atom and volumes by 1% on average. Its competing phases and elements may have used one too. Put on one zero, their energies agreed within 0.13 meV per atom in nine of ten, but about one magnetic run in fifty ended in another state."}, "notes": ["A learned potential took the relaxation's first steps, and DFT finished it. No distortion of lower symmetry was looked for, except any that an order of spins or orbitals brings, so the crystal may be unstable against one.", "The hull is built from a list of measured and predicted phases of these elements, in the same method. Most of those were relaxed by a learned potential and then loosely by DFT, which in a few left the potential's cell as it was.", "A label such as Sr1 counts that element's sites, in the structure's order.", "The formation energy is relative to fcc Sr (ferromagnetic in r²SCAN, unlike the real metal; the moments lower that metal by about 8 meV per Sr atom), fcc Ca and O₂ molecules.", "The gap in r²SCAN is typically 20 to 30% too narrow, by our tests."], "caution": "Some of these results are doubtful; see the notes after them.", "values": {"formation_energy_eV_per_atom": -3.031, "energy_above_hull_meV_per_atom": 26, "cohesive_energy_eV_per_atom": 5.4, "band_gap_eV": 3.87, "gap_is_direct": true, "least_direct_gap_eV": 3.87, "density_g_per_cm3": 4.55, "volume_Å3_per_atom": 16.03, "magnetic_order": "none", "dimensions_of_bonding": 3, "is_polar": false, "nearest_neighbours_Å": {"Ca–O": 2.46, "Sr–O": 2.5}, "neighbours": {"Sr1": "6 O (2 at 2.50, 2 at 2.58 and 2 at 2.59 Å) [SrO₆ octahedron, angles 87 to 94°]", "Sr2": "6 O (4 at 2.52 and 2 at 2.60 Å) [SrO₆ octahedron]", "Ca": "6 O at 2.46 Å [CaO₆ octahedron]", "O1": "2 Ca at 2.46 Å and 4 Sr (2 at 2.52 and 2 at 2.59 Å)", "O2": "2 Ca at 2.46 Å and 4 Sr at 2.50 to 2.60 Å"}, "shortest_distances_of_other_pairs_Å": {"Sr–Ca": 3.55, "Sr–Sr": 3.55, "Ca–Ca": 3.56}, "lowest_mixture_of_other_formulas": [{"formula": "SrO", "space_group": "Fm-3m", "share_of_atoms": 0.667, "formation_energy_eV_per_atom": -2.976, "structure_is_from": "the Materials Project"}, {"formula": "CaO", "space_group": "Fm-3m", "share_of_atoms": 0.333, "formation_energy_eV_per_atom": -3.219, "structure_is_from": "the Materials Project"}], "energy_above_that_mixture_meV_per_atom": 26}, "structure": {"origin_choice": 2, "cell": {"a": 7.134, "b": 10.085, "c": 21.387}, "sites": [["Sr", "16g", 0.125, 0.125, 0.041], ["Sr", "16g", 0.125, 0.125, 0.3761], ["Ca", "16g", 0.125, 0.125, 0.5419], ["O", "16e", 0.386, 0.125, 0.125], ["O", "32h", 0.1197, 0.3693, 0.7109]], "relaxed_in": "r²SCAN", "before_relaxation": {"source": "a calculated one from the Alexandria database", "space_group": "Fddd", "origin_choice": 2, "cell": {"a": 7.198, "b": 10.176, "c": 21.579}, "sites": [["Sr", "16g", 0.125, 0.125, 0.0409], ["Sr", "16g", 0.125, 0.125, 0.3763], ["Ca", "16g", 0.125, 0.125, 0.5419], ["O", "16e", 0.3856, 0.125, 0.125], ["O", "32h", 0.1199, 0.3695, 0.7108]]}}, "notes_on_the_results": {"notes": ["Through its 6 O, Sr1 shares edges with 8 Sr and 4 Ca, and corners with 2 Sr (Sr–O–Sr 176°) and 4 Ca. Through its 6 O, Sr2 shares edges with 7 Sr and 5 Ca, and corners with 4 Sr (Sr–O–Sr 176°) and 2 Ca. Through its 6 O, Ca shares edges with 9 Sr and 3 Ca, and corners with 6 Sr.", "Another structure of this formula, one from OQMD in space group P-3m1, lies 1 meV per atom below the crystal, which counts as a tie, and has nearly the same volume.", "No moments survive from a start with parallel spins.", "The band gap is direct, at Γ. The conduction bands are as low at the zone-boundary point k = (0, 1, 0), to within 0.01 eV. Here k is in the reciprocal axes of the conventional cell."]}, "run_times": {"relaxation_and_ground_state": ["The learned potential PET-MAD, first guess at the structure, which DFT may not use (24 atoms): 12 s on 4 vCPUs (AMD EPYC).", "r²SCAN single point, 2 runs (24 atoms): 19 s (32 k-points, spin-polarised) and 21 s (96 k-points) on 4 vCPUs (AMD EPYC).", "r²SCAN relaxation (24 atoms, 32 k-points, 5 steps): 8 s on 16 vCPUs (AMD EPYC).", "r²SCAN single point with band energies, 2 runs (24 atoms, 32 k-points): 6 s (bands at 20 k-points) and 12 s (bands at 53 k-points) on 16 vCPUs (AMD EPYC).", "r²SCAN single point with band energies (24 atoms, 32 k-points, bands at 10 k-points): 15 s on 4 vCPUs (AMD EPYC).", "Together these used 11 vCPU-minutes."]}}